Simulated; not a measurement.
{"series": "Wet etching by HCl, with 3 further water molecules: M(OH)₂(H₂O)–OM(OH)₂(H₂O)", "what_changes": "the element M", "about": "These values are gathered from the members' own records, and the series may have further members that aren't given here. A pair of members is compared in the methods that have both. The methods disagree on it if two put it in opposite orders, each by more than any stated margin, and it's otherwise too close to tell if one is within that margin. Signs are counted likewise. A percentage is null where the mean size is within the margin. Agreement between methods doesn't show that they're right.", "quantities": [{"quantity": "the free-energy barrier at 25 °C, in kJ/mol, as the largest rise from the separate reactants, their complex or an intermediate", "methods_and_checks": ["Each cluster is a free molecule, whose name gives the bond that breaks after a dash, or as atoms 1 and 2 of its SMILES, and one step's rate isn't a film's etch rate. The functionals' values are def2-TZVPD single points by PySCF 2.15.1, in SMD water unless another continuum is named, on B3LYP-D4's structures, which a learned potential proposed, and with B3LYP-D4's vibrations. Any CCSD(T) is Psi4 1.11's DLPNO, with MP2's correction to the basis limit and ωB97M-V's solvation. The separate reactants are the cluster alone, and the etchant with its waters, each at 1 mol/L but for water, which is pure. Every method's barrier is along the path whose top is the lowest found by ωB97M-V, though it may start from a minimum beside that path, and every method's highest free energy is on that same path, which needn't be the lowest by the other methods. These calculations missed their check against measurements. ωB97M-V's barriers are 13 kJ/mol (17%) off on average for molecules in water, and order 49 of 53 clearly different pairs rightly, but its differences are about as far off as the measured ones are large. Against films' etch rates it's 27 kJ/mol (30%) off for Si, Ge and their compounds, and 44 (54%) too low for metals' oxides. It orders only 24 of 35 clear pairs of films rightly, and wrongly makes nitride faster than silica in dilute HF, and Ge slower than Si in H₂O₂.", "A metal starts with at most four neighbours here, fewer than it has in many solids, and so may react far more easily than its film. Its levels include its uptake of water, which is taken to be fast, so they aren't like for like with a nonmetal's. It can take up only the case's own few waters, which it shares with any second metal, so it may still have too few.", "The etchant's parts start together, and the cost of bringing them together from a dilute bath is left out."], "members": [{"member": "Al(OH)₂(H₂O)–OAl(OH)₂(H₂O)", "note": "Binding first. Its zero leaves out the coming together of Cl⁻ and H₃O⁺ from a dilute bath, whose free energy is +22 kJ/mol by ωB97M-V at 1 mol/L, from three waters round each. The cluster's form has OH(Al) and OH(Al)(Al) in place of the named form's O(Al)(Al) and OH₂(Al), since none was found that is clearly lower by ωB97M-V. Its record lists a doubt.", "ωB97M-V": 52.4, "PBE0-D3(BJ)": 56.0, "r²SCAN-D4": 53.9, "LC-ωPBE-D3(BJ)": 51.3, "CCSD(T)": 52.8, "ωB97M-V in C-PCM": 54.7}, {"member": "Ga(OH)₂(H₂O)–OGa(OH)₂(H₂O)", "note": "Binding first. Its zero leaves out the coming together of Cl⁻ and H₃O⁺ from a dilute bath, whose free energy is +22 kJ/mol by ωB97M-V at 1 mol/L, from three waters round each. The cluster's form has OH(Ga) and OH(Ga)(Ga) in place of the named form's O(Ga)(Ga) and OH₂(Ga), since none was found that is clearly lower by ωB97M-V.", "ωB97M-V": 27.2, "PBE0-D3(BJ)": 31.7, "r²SCAN-D4": 26.5, "LC-ωPBE-D3(BJ)": 30.2, "ωB97M-V in C-PCM": 25.8}, {"member": "In(OH)₂(H₂O)–OIn(OH)₂(H₂O)", "note": "Binding first. Its zero leaves out the coming together of Cl⁻ and H₃O⁺ from a dilute bath, whose free energy is +22 kJ/mol by ωB97M-V at 1 mol/L, from three waters round each. The cluster's form has OH(In) and OH(In)(In) in place of the named form's O(In)(In) and OH₂(In), since none was found that is clearly lower by ωB97M-V.", "ωB97M-V": 34.5, "PBE0-D3(BJ)": 26.3, "r²SCAN-D4": 29.4, "LC-ωPBE-D3(BJ)": 30.8, "ωB97M-V in C-PCM": 38.3}, {"member": "Sc(OH)₂(H₂O)–OSc(OH)₂(H₂O)", "note": "Binding first. Its zero leaves out the coming together of Cl⁻ and H₃O⁺ from a dilute bath, whose free energy is +22 kJ/mol by ωB97M-V at 1 mol/L, from three waters round each. The cluster's form has OH(Sc) and OH(Sc)(Sc) in place of the named form's O(Sc)(Sc) and OH₂(Sc), since none was found that is clearly lower by ωB97M-V. Its record lists a doubt.", "ωB97M-V": 48.4, "PBE0-D3(BJ)": 37.8, "r²SCAN-D4": 39.6, "LC-ωPBE-D3(BJ)": 43.4, "ωB97M-V in C-PCM": 48.2}, {"member": "Y(OH)₂(H₂O)–OY(OH)₂(H₂O)", "note": "Binding first. Its zero leaves out the coming together of Cl⁻ and H₃O⁺ from a dilute bath, whose free energy is +22 kJ/mol by ωB97M-V at 1 mol/L, from three waters round each. The cluster's form has OH(Y) and OH(Y)(Y) in place of the named form's O(Y)(Y) and OH₂(Y), since none was found that is clearly lower by ωB97M-V.", "ωB97M-V": 55.0, "PBE0-D3(BJ)": 43.8, "r²SCAN-D4": 41.5, "LC-ωPBE-D3(BJ)": 49.4, "ωB97M-V in C-PCM": 82.0}], "agreement": {"margin": 4.0, "all methods": {"on_each_member's_sign": {"agree": 5, "disagree": 0}, "on_each_pair's_order": {"agree": 6, "disagree": 2, "too_close_to_tell": 2}}, "PBE0-D3(BJ) against ωB97M-V": {"on_each_member's_sign": {"agree": 5, "disagree": 0}, "on_each_pair's_order": {"agree": 7, "disagree": 1, "too_close_to_tell": 2}, "mean_difference": -4.38, "mean_absolute_difference_as_percent_of_the_mean_size": 17.5, "mean_absolute_difference_in_changes_between_members_as_percent_of_their_mean_size": 62.0}, "r²SCAN-D4 against ωB97M-V": {"on_each_member's_sign": {"agree": 5, "disagree": 0}, "on_each_pair's_order": {"agree": 6, "disagree": 0, "too_close_to_tell": 4}, "mean_difference": -5.32, "mean_absolute_difference_as_percent_of_the_mean_size": 13.6, "mean_absolute_difference_in_changes_between_members_as_percent_of_their_mean_size": 51.8}, "LC-ωPBE-D3(BJ) against ωB97M-V": {"on_each_member's_sign": {"agree": 5, "disagree": 0}, "on_each_pair's_order": {"agree": 7, "disagree": 0, "too_close_to_tell": 3}, "mean_difference": -2.48, "mean_absolute_difference_as_percent_of_the_mean_size": 8.5, "mean_absolute_difference_in_changes_between_members_as_percent_of_their_mean_size": 28.7}, "ωB97M-V in C-PCM against ωB97M-V": {"on_each_member's_sign": {"agree": 5, "disagree": 0}, "on_each_pair's_order": {"agree": 8, "disagree": 0, "too_close_to_tell": 2}, "mean_difference": 6.3, "mean_absolute_difference_as_percent_of_the_mean_size": 16.0, "mean_absolute_difference_in_changes_between_members_as_percent_of_their_mean_size": 82.7}}}, {"quantity": "the path's highest free energy above the separate reactants at 25 °C, in kJ/mol", "methods_and_checks": ["Each cluster is a free molecule, whose name gives the bond that breaks after a dash, or as atoms 1 and 2 of its SMILES, and one step's rate isn't a film's etch rate. The functionals' values are def2-TZVPD single points by PySCF 2.15.1, in SMD water unless another continuum is named, on B3LYP-D4's structures, which a learned potential proposed, and with B3LYP-D4's vibrations. Any CCSD(T) is Psi4 1.11's DLPNO, with MP2's correction to the basis limit and ωB97M-V's solvation. The separate reactants are the cluster alone, and the etchant with its waters, each at 1 mol/L but for water, which is pure. Every method's barrier is along the path whose top is the lowest found by ωB97M-V, though it may start from a minimum beside that path, and every method's highest free energy is on that same path, which needn't be the lowest by the other methods. These calculations missed their check against measurements. ωB97M-V's barriers are 13 kJ/mol (17%) off on average for molecules in water, and order 49 of 53 clearly different pairs rightly, but its differences are about as far off as the measured ones are large. Against films' etch rates it's 27 kJ/mol (30%) off for Si, Ge and their compounds, and 44 (54%) too low for metals' oxides. It orders only 24 of 35 clear pairs of films rightly, and wrongly makes nitride faster than silica in dilute HF, and Ge slower than Si in H₂O₂.", "A metal starts with at most four neighbours here, fewer than it has in many solids, and so may react far more easily than its film. Its levels include its uptake of water, which is taken to be fast, so they aren't like for like with a nonmetal's. It can take up only the case's own few waters, which it shares with any second metal, so it may still have too few.", "The etchant's parts start together, and the cost of bringing them together from a dilute bath is left out."], "members": [{"member": "Al(OH)₂(H₂O)–OAl(OH)₂(H₂O)", "ωB97M-V": -5.4, "PBE0-D3(BJ)": 10.5, "r²SCAN-D4": 0.2, "LC-ωPBE-D3(BJ)": -1.2, "CCSD(T)": -3.8, "ωB97M-V in C-PCM": -18.8}, {"member": "Ga(OH)₂(H₂O)–OGa(OH)₂(H₂O)", "ωB97M-V": -18.9, "PBE0-D3(BJ)": -17.7, "r²SCAN-D4": -19.6, "LC-ωPBE-D3(BJ)": -13.9, "ωB97M-V in C-PCM": -36.1}, {"member": "In(OH)₂(H₂O)–OIn(OH)₂(H₂O)", "ωB97M-V": -89.7, "PBE0-D3(BJ)": -66.2, "r²SCAN-D4": -89.3, "LC-ωPBE-D3(BJ)": -78.6, "ωB97M-V in C-PCM": -118.2}, {"member": "Sc(OH)₂(H₂O)–OSc(OH)₂(H₂O)", "ωB97M-V": -92.3, "PBE0-D3(BJ)": -69.0, "r²SCAN-D4": -83.9, "LC-ωPBE-D3(BJ)": -82.8, "ωB97M-V in C-PCM": -125.8}, {"member": "Y(OH)₂(H₂O)–OY(OH)₂(H₂O)", "ωB97M-V": -93.7, "PBE0-D3(BJ)": -75.5, "r²SCAN-D4": -91.6, "LC-ωPBE-D3(BJ)": -86.2, "ωB97M-V in C-PCM": -131.3}], "agreement": {"margin": 4.0, "all methods": {"on_each_member's_sign": {"agree": 4, "disagree": 1}, "on_each_pair's_order": {"agree": 7, "disagree": 1, "too_close_to_tell": 2}}, "PBE0-D3(BJ) against ωB97M-V": {"on_each_member's_sign": {"agree": 4, "disagree": 1}, "on_each_pair's_order": {"agree": 7, "disagree": 0, "too_close_to_tell": 3}, "mean_difference": 16.4, "mean_absolute_difference_as_percent_of_the_mean_size": 27.4, "mean_absolute_difference_in_changes_between_members_as_percent_of_their_mean_size": 20.8}, "r²SCAN-D4 against ωB97M-V": {"on_each_member's_sign": {"agree": 4, "disagree": 0, "too_close_to_tell": 1}, "on_each_pair's_order": {"agree": 7, "disagree": 0, "too_close_to_tell": 3}, "mean_difference": 3.16, "mean_absolute_difference_as_percent_of_the_mean_size": 5.7, "mean_absolute_difference_in_changes_between_members_as_percent_of_their_mean_size": 9.4}, "LC-ωPBE-D3(BJ) against ωB97M-V": {"on_each_member's_sign": {"agree": 4, "disagree": 0, "too_close_to_tell": 1}, "on_each_pair's_order": {"agree": 7, "disagree": 0, "too_close_to_tell": 3}, "mean_difference": 7.46, "mean_absolute_difference_as_percent_of_the_mean_size": 12.4, "mean_absolute_difference_in_changes_between_members_as_percent_of_their_mean_size": 7.3}, "ωB97M-V in C-PCM against ωB97M-V": {"on_each_member's_sign": {"agree": 5, "disagree": 0}, "on_each_pair's_order": {"agree": 7, "disagree": 0, "too_close_to_tell": 3}, "mean_difference": -26.0, "mean_absolute_difference_as_percent_of_the_mean_size": 43.4, "mean_absolute_difference_in_changes_between_members_as_percent_of_their_mean_size": 25.9}}}, {"quantity": "the free energy of the whole reaction with the neutral reagent, between separate molecules with no explicit water at 25 °C, in kJ/mol", "methods_and_checks": ["Each cluster is a free molecule, whose name gives the bond that breaks after a dash, or as atoms 1 and 2 of its SMILES, and one step's rate isn't a film's etch rate. The functionals' values are def2-TZVPD single points by PySCF 2.15.1, in SMD water unless another continuum is named, on B3LYP-D4's structures, which a learned potential proposed, and with B3LYP-D4's vibrations. Any CCSD(T) is Psi4 1.11's DLPNO, with MP2's correction to the basis limit and ωB97M-V's solvation. The separate reactants are the cluster alone, and the etchant with its waters, each at 1 mol/L but for water, which is pure.", "Against eight measured equilibria, ωB97M-V's net reactions are 28 kJ/mol (109%) too favourable for the four in which HF replaces a borate's OH, and 6 (47%) off on average for the rest."], "members": [{"member": "Al(OH)₂(H₂O)–OAl(OH)₂(H₂O)", "note": "The form of [OH][Al]([OH])(<-[OH2])[O][Al]([OH])([OH])<-[OH2] that is used has OH(Al) and OH(Al)(Al) in place of the named form's O(Al)(Al) and OH₂(Al), since none was found that is clearly lower by ωB97M-V.", "ωB97M-V": -2.1, "PBE0-D3(BJ)": 1.4, "r²SCAN-D4": 5.1, "LC-ωPBE-D3(BJ)": 1.3, "CCSD(T)": -3.4, "ωB97M-V in C-PCM": 12.3}, {"member": "Ga(OH)₂(H₂O)–OGa(OH)₂(H₂O)", "note": "The form of [OH][Ga]([OH])(<-[OH2])[O][Ga]([OH])([OH])<-[OH2] that is used has OH(Ga) and OH(Ga)(Ga) in place of the named form's O(Ga)(Ga) and OH₂(Ga), since none was found that is clearly lower by ωB97M-V.", "ωB97M-V": -27.5, "PBE0-D3(BJ)": -25.4, "r²SCAN-D4": -20.9, "LC-ωPBE-D3(BJ)": -22.4, "CCSD(T)": -29.4, "ωB97M-V in C-PCM": -16.0}, {"member": "In(OH)₂(H₂O)–OIn(OH)₂(H₂O)", "note": "The form of [OH][In]([OH])(<-[OH2])[O][In]([OH])([OH])<-[OH2] that is used has OH(In) and OH(In)(In) in place of the named form's O(In)(In) and OH₂(In), since none was found that is clearly lower by ωB97M-V.", "ωB97M-V": -58.9, "PBE0-D3(BJ)": -58.3, "r²SCAN-D4": -52.1, "LC-ωPBE-D3(BJ)": -55.4, "CCSD(T)": -59.2, "ωB97M-V in C-PCM": -49.1}, {"member": "Sc(OH)₂(H₂O)–OSc(OH)₂(H₂O)", "note": "The form of [OH][Sc]([OH])(<-[OH2])[O][Sc]([OH])([OH])<-[OH2] that is used has OH(Sc) and OH(Sc)(Sc) in place of the named form's O(Sc)(Sc) and OH₂(Sc), since none was found that is clearly lower by ωB97M-V.", "ωB97M-V": -35.3, "PBE0-D3(BJ)": -31.6, "r²SCAN-D4": -31.9, "LC-ωPBE-D3(BJ)": -29.6, "CCSD(T)": -35.0, "ωB97M-V in C-PCM": -28.6}, {"member": "Y(OH)₂(H₂O)–OY(OH)₂(H₂O)", "note": "The form of [OH][Y]([OH])(<-[OH2])[O][Y]([OH])([OH])<-[OH2] that is used has OH(Y) and OH(Y)(Y) in place of the named form's O(Y)(Y) and OH₂(Y), since none was found that is clearly lower by ωB97M-V.", "ωB97M-V": -43.8, "PBE0-D3(BJ)": -40.0, "r²SCAN-D4": -39.5, "LC-ωPBE-D3(BJ)": -38.3, "CCSD(T)": -44.8, "ωB97M-V in C-PCM": -34.1}], "agreement": {"margin": 4.0, "all methods": {"on_each_member's_sign": {"agree": 4, "disagree": 0, "too_close_to_tell": 1}, "on_each_pair's_order": {"agree": 10, "disagree": 0}}, "PBE0-D3(BJ) against ωB97M-V": {"on_each_member's_sign": {"agree": 4, "disagree": 0, "too_close_to_tell": 1}, "on_each_pair's_order": {"agree": 10, "disagree": 0}, "mean_difference": 2.74, "mean_absolute_difference_as_percent_of_the_mean_size": 8.2, "mean_absolute_difference_in_changes_between_members_as_percent_of_their_mean_size": 6.2}, "r²SCAN-D4 against ωB97M-V": {"on_each_member's_sign": {"agree": 4, "disagree": 0, "too_close_to_tell": 1}, "on_each_pair's_order": {"agree": 10, "disagree": 0}, "mean_difference": 5.66, "mean_absolute_difference_as_percent_of_the_mean_size": 16.9, "mean_absolute_difference_in_changes_between_members_as_percent_of_their_mean_size": 7.8}, "LC-ωPBE-D3(BJ) against ωB97M-V": {"on_each_member's_sign": {"agree": 4, "disagree": 0, "too_close_to_tell": 1}, "on_each_pair's_order": {"agree": 10, "disagree": 0}, "mean_difference": 4.64, "mean_absolute_difference_as_percent_of_the_mean_size": 13.8, "mean_absolute_difference_in_changes_between_members_as_percent_of_their_mean_size": 5.1}, "CCSD(T) against ωB97M-V": {"on_each_member's_sign": {"agree": 4, "disagree": 0, "too_close_to_tell": 1}, "on_each_pair's_order": {"agree": 10, "disagree": 0}, "mean_difference": -0.84, "mean_absolute_difference_as_percent_of_the_mean_size": 2.9, "mean_absolute_difference_in_changes_between_members_as_percent_of_their_mean_size": 4.2}, "ωB97M-V in C-PCM against ωB97M-V": {"on_each_member's_sign": {"agree": 4, "disagree": 0, "too_close_to_tell": 1}, "on_each_pair's_order": {"agree": 10, "disagree": 0}, "mean_difference": 10.4, "mean_absolute_difference_as_percent_of_the_mean_size": 31.1, "mean_absolute_difference_in_changes_between_members_as_percent_of_their_mean_size": 13.2}}}]}